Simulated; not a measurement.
{"formula": "LiCdP", "space_group": "F-43m", "property": "the gap in a hybrid whose share of exact exchange follows the crystal's screening", "method": {"name": "a dielectric-dependent hybrid, starting from the crystal as relaxed in r²SCAN", "program": "dft", "run_in": "DD-r²SCANH with spin–orbit coupling", "in_general": "DD-r²SCANH is r²SCAN with a share 1/ε∞ of exact exchange at every range. Elements beyond Ni bring spin–orbit coupling, except beside some lanthanides. Zero-point motion, narrowing wide gaps by up to 1 eV, is omitted. Allowing for both, over 39 solids (Riemelmoser et al., 2026, Nat. Commun. 17, 8323) its mean error was 0.1 eV for gaps under 4.5 eV and 0.4 above. HSE06 rivals it only below 2 eV. The DFT code gives the permittivity and the levels, and our own scripts find the band edges among them.", "caveats": ["This hybrid has no fitted number, but its authors chose r²SCAN as its base by agreement with measured band gaps, and this crystal may have been among those compared."]}, "notes": ["The DFT code calculated the crystal as relaxed in r²SCAN, with no atom moved, in the dielectric-dependent hybrid DD-r²SCANH, which here is r²SCAN with 10.8% exact exchange at every range.", "That share is the inverse of the electronic permittivity, which by perturbation theory in r²SCAN is 9.23."], "structure": {"cell": {"a": 6.092}, "sites": [["Li", "4a", 0, 0, 0], ["Cd", "4b", 0.5, 0.5, 0.5], ["P", "4c", 0.25, 0.25, 0.25]], "relaxed_in": "r²SCAN", "starting_structure": "a calculated one from the Open Quantum Materials Database"}, "values": {"band_gap_by_DD-r²SCANH_in_eV": 1.59, "excess_of_the_least_direct_gap_over_the_band_gap_by_DD-r²SCANH_in_eV": 0, "electronic_permittivity_by_r²SCAN": 9.23}, "notes_on_the_results": {"notes": ["Band gap in DD-r²SCANH, with spin–orbit coupling: 1.59 eV, direct, at Γ. Without the coupling the band gap is 1.60 eV."]}, "run_times": {"this_calculation": ["r²SCAN DFPT permittivity and Born charges with their ground state (3 atoms, 7×7×7 k-mesh, 10×10×10 k-mesh for the density and further k-points of its own for the field's response): 15 s on 4 vCPUs (AMD EPYC).", "r²SCAN-based global hybrid single point with band energies (3 atoms, 7×7×7 k-mesh, bands at 2 k-points): 15 s on 16 vCPUs (Intel Xeon).", "r²SCAN+SOC single point with band energies (3 atoms, 5×5×5 k-mesh, with a search for the band edges over many further k-points): 4 s on 4 vCPUs (AMD EPYC).", "r²SCAN-based global hybrid+SOC single point (3 atoms, 7×7×7 k-mesh): 17 s on 16 vCPUs (AMD EPYC).", "Together these used 9.8 vCPU-minutes."]}}